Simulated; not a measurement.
{"formula": "NiPt5", "space_group": "P-62m", "property": "relaxed structure and formation energy", "method": {"name": "r²SCAN", "program": "dft", "known_error": "On magnetic metals in our tests, it missed measured formation enthalpies by 0.08 eV per atom and volumes by 2% on average. Its competing phases and elements may have used any of our builds. Put on one zero, their energies agreed within 0.13 meV per atom in nine of ten, but about one magnetic run in fifty ended in another state."}, "notes": ["A learned potential took the relaxation's first steps, and DFT finished it. No distortion of lower symmetry was looked for, except any that an order of spins or orbitals brings, so the crystal may be unstable against one.", "The values with spin–orbit coupling rest on a further run, with no atom moved and the spins started along c. All the others leave it out.", "The hull is built from a list of measured and predicted phases of these elements, in the same method. Most of those were relaxed by a learned potential and then loosely by DFT, which in a few left the potential's cell as it was.", "In our tests the cohesive energies of 22 transition metals missed by 0.4 eV per atom on average, and a compound carries its elements' errors in proportion.", "The states at the Fermi level are averaged over about 0.1 eV.", "A label such as Pt1 counts that element's sites, in the structure's order.", "The formation energy is relative to ferromagnetic fcc Ni and fcc Pt.", "r²SCAN can give a metal moments that are too large, or that the real one lacks, and can choose the wrong order."], "values": {"formation_energy_eV_per_atom": 0.02, "energy_above_hull_meV_per_atom": 90, "cohesive_energy_eV_per_atom": 5.49, "band_gap_eV": 0.0, "states_at_fermi_level_per_eV_per_atom": 1.12, "unenhanced_sommerfeld_coefficient_mJ_per_K2_per_mol_of_atoms": 2.64, "density_g_per_cm3": 19.32, "volume_Å3_per_atom": 14.81, "magnetic_order": "ferromagnetic", "kind_of_order_is_decided_in_this_method": true, "net_moment_μB_per_formula_unit": 2.9, "formation_energy_with_spin_orbit_eV_per_atom": 0.026, "band_gap_with_spin_orbit_eV": 0.0, "states_at_fermi_level_with_spin_orbit_per_eV_per_atom": 1.21, "dimensions_of_bonding": 3, "is_polar": false, "nearest_neighbours_Å": {"Ni–Pt": 2.72, "Pt–Pt": 2.72}, "neighbours": {"Ni": "12 Pt (6 at 2.72 and 6 at 2.79 Å) [anticuboctahedron]", "Pt1": "3 Ni at 2.72 Å and 9 Pt (3 at 2.72 and 6 at 2.79 Å) [anticuboctahedron]", "Pt2": "10 Pt (6 at 2.72 and 4 at 2.79 Å) and 2 Ni at 2.79 Å [anticuboctahedron]"}, "lowest_mixture_of_other_formulas": [{"formula": "Ni2Pt7", "space_group": "P-31m", "share_of_atoms": 0.75, "formation_energy_eV_per_atom": -0.093, "structure_is_from": "Alexandria"}, {"formula": "Pt", "share_of_atoms": 0.25}], "energy_above_that_mixture_meV_per_atom": 90}, "structure": {"cell": {"a": 4.713, "c": 4.621}, "sites": [["Ni", "1a", 0, 0, 0], ["Pt", "2c", "1/3", "2/3", 0], ["Pt", "3g", 0.3328, 0, 0.5]], "relaxed_in": "r²SCAN", "before_relaxation": {"source": "a calculated one from the Alexandria database", "space_group": "P-62m", "cell": {"a": 4.764, "c": 4.626}, "sites": [["Ni", "1a", 0, 0, 0], ["Pt", "2c", "1/3", "2/3", 0], ["Pt", "3g", 0.33, 0, 0.5]]}}, "notes_on_the_results": {"notes": ["Another structure of this formula, one from Alexandria in space group Cmmm, lies 90 meV per atom below the crystal. That structure has a formation energy of −0.070 eV per atom and 14.7 Å³ per atom, and is listed with 6 atoms in its primitive cell. On its own mesh of k-points, that structure's gap is zero in r²SCAN."]}, "run_times": {"relaxation_and_ground_state": ["The learned potential PET-OMat, first guess at the structure, which DFT may not use (6 atoms): 9 s on 4 vCPUs (AMD EPYC).", "r²SCAN single point, 14 runs: from 9 s (6 atoms, 5×5×5 k-mesh, spin-polarised) to 55 s (12 atoms, 405 k-points, spin-polarised, light settings) on 4 vCPUs (AMD EPYC), summing to 6.2 min.", "r²SCAN single point, 6 runs (spin-polarised): from 17 s (12 atoms, 450 k-points, light settings) to 89 s (24 atoms, 396 k-points) on 16 vCPUs, summing to 4.1 min.", "r²SCAN relaxation (6 atoms, 8×8×8 k-mesh, spin-polarised, 5 steps): 22 s on 4 vCPUs (AMD EPYC).", "r²SCAN relaxation, 3 runs (spin-polarised): from 13 s (6 atoms, 11×11×11 k-mesh, 4 steps) to 65 s (24 atoms, 112 k-points, 6 steps) on 16 vCPUs (AMD EPYC), summing to 1.7 min.", "r²SCAN single point with band energies (6 atoms, 1,584 k-points, bands at 200 k-points, spin-polarised): 21 s on 16 vCPUs (AMD EPYC).", "r²SCAN single point with density of states (6 atoms, 252 k-points, 2,016-point k-mesh for the density of states, spin-polarised): 30 s on 4 vCPUs (AMD EPYC).", "r²SCAN+SOC single point with density of states (6 atoms, 252 k-points, 2,016-point k-mesh for the density of states): 29 s on 16 vCPUs (AMD EPYC).", "Together these used 2.2 vCPU-hours."]}}